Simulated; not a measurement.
{"formula": "CrMnRh4Ga2", "space_group": "P4/mmm", "property": "altermagnetism and spin splitting", "method": {"name": "r²SCAN", "program": "dft", "known_error": "Its classing of a given order agreed with a second analysis for all 137 antiferromagnets in our tests, so it is as sure as the calculated order and structure."}, "notes": ["In the calculated order, spins are opposed in all of the Cr–Cr pairs at 4.24 Å and in none of the Mn–Mn pairs at 4.24 Å. The real crystal's pattern can be another.", "The remaining notes are on the crystal's structure and ground state.", "r²SCAN can give a metal moments that are too large, or that the real one lacks, and can choose the wrong order."], "caution": "The crystal's structure or ground state is in some doubt; see the notes after the results.", "structure": {"cell": {"a": 4.245, "c": 6.051}, "sites": [["Cr", "1a", 0, 0, 0], ["Mn", "1d", 0.5, 0.5, 0.5], ["Rh", "4i", 0, 0.5, 0.2463], ["Ga", "1b", 0, 0, 0.5], ["Ga", "1c", 0.5, 0.5, 0]], "relaxed_in": "r²SCAN", "starting_structure": "a calculated one from the Open Quantum Materials Database"}, "values": {"is_altermagnet": false, "largest_spin_moment_within_a_sphere_μB": 3.92}, "ground_state": {"method": "r²SCAN", "program": "dft", "energy_above_hull_meV_per_atom": 0, "magnetic_order": "antiferromagnetic"}, "notes_on_the_results": {"notes": ["It isn't an altermagnet, since a translation takes one spin's atoms to the other's, which makes the two spins' bands the same at every k-point. None of the orders that were searched is one.", "The remaining notes are on the crystal's structure and ground state.", "In its magnetic order, a distortion shifts atoms by up to 0.02 Å, which is averaged out in the structure that is given."]}}